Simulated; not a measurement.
{"formula": "ZnS", "space_group": "R3m", "property": "relaxed structure and formation energy", "method": {"name": "r²SCAN", "program": "dft", "known_error": "On compounds other than oxides and halides in our tests, it missed measured formation enthalpies by 0.06 eV per atom and volumes by 1.6% on average. Its competing phases and elements may have used any of our builds. Put on one zero, their energies agreed within 0.13 meV per atom in nine of ten, but about one magnetic run in fifty ended in another state."}, "notes": ["A learned potential took the relaxation's first steps, and DFT finished it. No distortion of lower symmetry was looked for, except any that an order of spins or orbitals brings, so the crystal may be unstable against one.", "The hull is built from a list of measured and predicted phases of these elements, in the same method. Most of those were relaxed by a learned potential and then loosely by DFT, which in a few left the potential's cell as it was.", "A label such as Zn1 counts that element's sites, in the structure's order.", "A crystal with this formula and space group has been made, but this one began from another, predicted structure, and needn't have the same arrangement of atoms.", "The formation energy is relative to hcp Zn and orthorhombic S₈.", "The gap in r²SCAN is typically 20 to 30% too narrow, by our tests."], "values": {"formation_energy_eV_per_atom": -0.981, "energy_above_hull_meV_per_atom": 0, "cohesive_energy_eV_per_atom": 3.19, "band_gap_eV": 2.72, "gap_is_direct": true, "least_direct_gap_eV": 2.72, "density_g_per_cm3": 4.13, "volume_Å3_per_atom": 19.57, "magnetic_order": "none", "dimensions_of_bonding": 3, "is_polar": true, "nearest_neighbours_Å": {"Zn–S": 2.33}, "neighbours": {"Zn1, Zn2, Zn3, Zn4, Zn5, Zn6, Zn7, Zn8, Zn9 and Zn10": "4 S at 2.33 to 2.34 Å [ZnS₄ tetrahedron]", "S1, S2, S3, S4, S5, S6, S7, S8, S9 and S10": "4 Zn at 2.33 to 2.34 Å"}, "shortest_distances_of_other_pairs_Å": {"Zn–Zn": 3.81}, "lowest_mixture_of_other_formulas": [{"formula": "ZnS2", "space_group": "Pa-3", "share_of_atoms": 0.75, "formation_energy_eV_per_atom": -0.51, "structure_is_from": "the Materials Project"}, {"formula": "Zn", "share_of_atoms": 0.25}], "energy_above_that_mixture_meV_per_atom": -599}, "measured": ["Measured on ZnS (β, F-43m): band gap 3.6 eV (0 K).", "Measured on ZnS (β, F-43m): band gap 3.54 eV (300 K).", "Measured on ZnS (F-43m): band gap 3.7 eV (295 K, optical transmission).", "Measured on ZnS (sphalerite, F-43m): band gap 3.6 eV (at Γ).", "Measured on ZnS (cubic, F-43m): band gap 3.8 eV (single crystal).", "Measured on ZnS (sphalerite, F-43m): band gap 3.6 eV.", "Measured on ZnS (zinc blende, F-43m): cohesive energy 609 kJ/mol.", "Measured on ZnS (phase not stated): cohesive energy 602 kJ/mol, or 3.12 eV per atom (heats of formation).", "Measured on ZnS (wurtzite, P63mc): density 4.088 g/cm³.", "Measured on ZnS (phase not stated): density 4.05 g/cm³.", "Measured on ZnS (phase not stated): density 4.09 g/cm³ (298 K, CVD).", "Measured on ZnS (sphalerite, F-43m): formation enthalpy -206 kJ/mol, or -1.068 eV/atom (298 K).", "Measured on ZnS (phase not stated): formation enthalpy -202.9 kJ/mol (298 K).", "Measured on ZnS (F-43m): formation enthalpy -206 kJ/mol (298 K, thermochemical tables).", "Measured on ZnS (8-layer polytype, P63mc): volume 19.71 Å³/atom (diffraction).", "Measured on ZnS (4-layer polytype, P63mc): volume 19.81 Å³/atom (diffraction)."], "structure": {"cell": {"a": 3.81, "c": 93.407}, "sites": [["Zn", "3a", 0, 0, 0], ["Zn", "3a", 0, 0, 0.0667], ["Zn", "3a", 0, 0, 0.1667], ["Zn", "3a", 0, 0, 0.2667], ["Zn", "3a", 0, 0, 0.3667], ["Zn", "3a", 0, 0, 0.4667], ["Zn", "3a", 0, 0, 0.5666], ["Zn", "3a", 0, 0, 0.6334], ["Zn", "3a", 0, 0, 0.7667], ["Zn", "3a", 0, 0, 0.8667], ["S", "3a", 0, 0, 0.025], ["S", "3a", 0, 0, 0.0917], ["S", "3a", 0, 0, 0.1917], ["S", "3a", 0, 0, 0.2917], ["S", "3a", 0, 0, 0.3917], ["S", "3a", 0, 0, 0.4917], ["S", "3a", 0, 0, 0.5916], ["S", "3a", 0, 0, 0.6583], ["S", "3a", 0, 0, 0.7917], ["S", "3a", 0, 0, 0.8916]], "relaxed_in": "r²SCAN", "before_relaxation": {"source": "a calculated one from the Open Quantum Materials Database", "space_group": "R3m", "cell": {"a": 3.836, "c": 94.105}, "sites": [["Zn", "3a", 0, 0, 0], ["Zn", "3a", 0, 0, 0.0667], ["Zn", "3a", 0, 0, 0.1667], ["Zn", "3a", 0, 0, 0.2667], ["Zn", "3a", 0, 0, 0.3667], ["Zn", "3a", 0, 0, 0.4667], ["Zn", "3a", 0, 0, 0.5667], ["Zn", "3a", 0, 0, 0.6333], ["Zn", "3a", 0, 0, 0.7667], ["Zn", "3a", 0, 0, 0.8667], ["S", "3a", 0, 0, 0.025], ["S", "3a", 0, 0, 0.0916], ["S", "3a", 0, 0, 0.1916], ["S", "3a", 0, 0, 0.2917], ["S", "3a", 0, 0, 0.3917], ["S", "3a", 0, 0, 0.4917], ["S", "3a", 0, 0, 0.5917], ["S", "3a", 0, 0, 0.6582], ["S", "3a", 0, 0, 0.7917], ["S", "3a", 0, 0, 0.8917]]}}, "notes_on_the_results": {"notes": ["Through its 4 S, each Zn shares corners with 12 Zn (Zn–S–Zn 109 to 110°).", "Another structure of this formula, a measured one (COD 9000107) in space group F-43m, lies 1 meV per atom below the crystal, which counts as a tie, and has nearly the same volume.", "No moments survive from a start with parallel spins.", "The band gap is direct, at Γ."]}, "run_times": {"relaxation_and_ground_state": ["The learned potential PET-MAD, first guess at the structure, which DFT may not use (20 atoms): 14 s on 4 vCPUs (AMD EPYC).", "r²SCAN single point, 2 runs (20 atoms): 19 s (100 k-points) and 31 s (49 k-points, spin-polarised) on 4 vCPUs (Intel Xeon).", "r²SCAN relaxation (20 atoms, 49 k-points, 4 steps): 11 s on 16 vCPUs (Intel Xeon).", "r²SCAN single point with band energies (20 atoms, 49 k-points, bands at 29 k-points): 22 s on 16 vCPUs (Intel Xeon).", "r²SCAN single point with band energies (20 atoms, 49 k-points, bands at 3 k-points): 15 s on 4 vCPUs (Intel Xeon).", "Together these used 14 vCPU-minutes."]}}